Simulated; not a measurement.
{"formula": "CaBi2Se4", "space_group": "R-3m", "property": "spin–orbit splittings at the band edges", "method": {"name": "r²SCAN with spin–orbit coupling", "program": "dft", "known_error": "In our tests on 11 semiconductors with no atom heavier than tellurium, r²SCAN's split-off energies were typically 5% under the measured ones (in Carrier and Wei, arXiv:cond-mat/0403409), while its gaps are usually too narrow, and its spin splittings have had only one test against measurement (Sakano et al., arXiv:1205.3005)."}, "notes": ["The bands, and so the gap, were made self-consistent with spin–orbit coupling, with no atom moved.", "The crystal has an inversion, which with time reversal keeps every level twofold, so no band's spins are split.", "The remaining notes are on the crystal's structure and ground state.", "The ground state's two gaps alone don't show whether spin–orbit coupling has inverted the bands.", "Without spin–orbit coupling, the gap in r²SCAN+rVV10 of a compound of Pb, Bi or Po can be far wider than the real one, as it is in PbTe and Bi₂Te₃.", "With spin–orbit coupling a gap in r²SCAN+rVV10 is usually too narrow, unless the bands are inverted, so it needn't be nearer the real one than the gap without."], "caution": "Some of these results are doubtful; see the notes after them.", "values": {"r²SCAN_gap_without_the_coupling_eV": 1.1, "r²SCAN_gap_with_the_coupling_eV": 0.4, "valence_top_at": "Γ", "conduction_bottom_at": "Γ", "valence_spin_splitting_meV": 0, "valence_spin_splitting_coefficient_α_eV_Å": 0, "conduction_spin_splitting_meV": 0, "conduction_spin_splitting_coefficient_α_eV_Å": 0}, "structure": {"cell": {"a": 4.159, "c": 39.674}, "sites": [["Ca", "3a", 0, 0, 0], ["Bi", "6c", 0, 0, 0.4257], ["Se", "6c", 0, 0, 0.131], ["Se", "6c", 0, 0, 0.2906]], "relaxed_in": "r²SCAN+rVV10", "starting_structure": "a calculated one from the Alexandria database"}, "ground_state": {"method": "r²SCAN+rVV10", "program": "dft", "energy_above_hull_meV_per_atom": 19, "magnetic_order": "none"}, "notes_on_the_results": {"notes": ["In so narrow a gap the coupling may have inverted the bands, which this calculation doesn't check.", "Without the coupling, neither edge is a threefold level that lies clear of the other bands, so no split-off energy is given."]}, "run_times": {"this_property": ["r²SCAN single point, 2 runs (7 atoms): 5 s (64 k-points) and 15 s (196 k-points) on 4 vCPUs (AMD EPYC).", "r²SCAN single point with band energies, 2 runs (7 atoms, 64 k-points): 10 s (bands at 3 k-points) and 11 s (bands at 48 k-points) on 4 vCPUs (AMD EPYC).", "r²SCAN+SOC single point with band energies (7 atoms, 64 k-points, with a search for the band edges over many further k-points): 7 s on 16 vCPUs (AMD EPYC).", "Together these used 4.6 vCPU-minutes."]}}